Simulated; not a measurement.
{"material": "amorphous In₉₁Sn₉ oxide", "family": "amorphous oxide semiconductors", "design": {"base": "In", "second": "Sn", "second_percent": 9, "third": null, "third_percent": 0, "fourth": null, "fourth_percent": 0}, "nominal_atomic_percent": {"In": 35.76, "O": 60.71, "Sn": 3.54}, "method": "One cell of this glass, which learned potentials quenched from the melt and DFT then relaxed. One cell's values scatter about the glass's. Springs kept the hot anions from pairing. So fast a quench leaves more disorder than a real glass has, and the composition may really crystallise or unmix. VASP then calculated the cells in r²SCAN+rVV10 at one k-point, without spin. A cell counts as relaxed if no force is over 0.15 eV/Å. A learned potential proposes how the ions follow a strain or a field, and directions in which it slides are pinned. That can leave one cell's modulus a fifth too high. The moduli are Voigt's averages, an upper bound. Neighbours are counted within 1.32 times the cation's usual distance to its three nearest anions, and their means are over the cations. The mean bond length averages each kind of bond's median. The formation energy is from the elements' crystals and molecules, whose runs had their own cutoff and k-meshes, with no correction. The electrons' responses are plain r²SCAN's. ε∞ is from our DFT code, by perturbation theory on a 3×3×3 mesh, with the cells as VASP had relaxed them. The ions' part of κ is VASP's, with Born charges from a finite field at one k-point. The spectrum is VASP's, of independent electrons on a 3×3×3 mesh, with the empty bands raised by HSE06's shift. Tauc's line is fitted where α is 30,000 to 200,000 per cm, and no gap is given where it ends well below the cells' lowest transitions. The index is at 633 nm, from our DFT code's ε∞, with that spectrum's dispersion.", "check_against_measurements": {"summary": "Against measurements on dense films and bulk glasses of oxides and oxynitrides, this method's mean error, and its root-mean-square error in a change, were: density 1% low and 5% (45 cases); Young's modulus 18% low and 21% (29 cases); index 1% high and 3% (34 cases); dielectric constant κ 3% low and 37% (76 cases); Tauc gap 13% low and 23% (31 cases, and 1 with no value). Over amorphous materials of all sorts, they were 1% high and 2% for 50 bond lengths, and 1% high and 13% for 53 coordination numbers. No formation energy or thermal conductivity was compared. Those cases had ε∞ from VASP's finite field at one k-point, so the index and κ with our DFT code's ε∞ haven't been compared with measurements.", "properties": {"density": {"bar": "met", "least_change_taken_as_resolved": "12%"}, "Young's modulus": {"bar": "missed, with an error in a change of 21% (23% among films), against a bar of 11% and 64% for predicting no change", "least_change_taken_as_resolved": "26%"}, "refractive index": {"bar": "missed, with an error in a change of 4.1% among films, against a bar of 3.5% and 19% for predicting no change", "least_change_taken_as_resolved": "7%"}, "dielectric constant κ": {"bar": "missed, with an error in a change of 37% (45% among films), against a bar of 15% and 90% for predicting no change", "least_change_taken_as_resolved": "57%"}, "mean bond length": {"bar": "missed, with an error in a change of 2.7% among films, against a bar of 2% and 22% for predicting no change", "least_change_taken_as_resolved": "4%"}, "mean coordination number": {"bar": "missed, with an error in a change of 13% (15% among films), against a bar of 10% and 69% for predicting no change", "least_change_taken_as_resolved": "17%"}}}, "atoms_in_the_cell": {"In": 36, "O": 60, "Sn": 3}, "density_g_per_cm3": 6.975, "youngs_modulus_gpa": 107.472, "mean_coordination": 5.692, "mean_bond_length_angstrom": 2.152, "formation_energy_ev_per_atom": -1.776, "static_dielectric_constant": 16.507, "refractive_index": 2.229, "bulk_modulus_gpa": 106.965, "shear_modulus_gpa": 40.326, "electronic_dielectric_constant": 4.614, "hse06_gap_between_levels_at_gamma_ev": 2.108, "failures": [], "structure_from_the_learned_potential": {"cubic_cell_side_angstrom": 10.923, "positions_angstrom": {"In": [[5.507, 10.28, 9.184], [2.833, 3.361, 5.326], [6.915, 1.496, 0.836], [4.704, 5.186, 3.452], [7.677, 3.344, 4.347], [4.944, 2.036, 7.592], [7.111, 6.185, 1.17], [3.215, 5.246, 8.236], [2.634, 1.053, 10.536], [8.605, 9.3, 9.252], [6.743, 9.367, 0.984], [1.731, 10.241, 2.733], [0.472, 8.438, 10.723], [6.048, 9.66, 6.268], [8.199, 1.443, 7.263], [10.209, 0.513, 1.13], [9.469, 6.027, 8.157], [4.713, 8.899, 3.396], [1.224, 5.176, 10.874], [4.777, 4.054, 0.166], [10.454, 9.213, 6.116], [3.977, 7.252, 5.988], [0.638, 5.785, 5.789], [2.202, 2.846, 2.29], [0.266, 0.171, 8.592], [7.954, 7.023, 5.084], [4.95, 1.196, 3.368], [2.332, 0.001, 5.815], [2.67, 8.625, 8.483], [6.424, 6.954, 9.057], [10.633, 2.076, 4.681], [3.868, 7.362, 0.468], [8.126, 0.116, 3.795], [1.922, 6.709, 2.855], [9.73, 8.438, 2.897], [0.274, 3.185, 8.02]], "O": [[7.58, 7.854, 10.7], [1.867, 9.989, 9.929], [7.189, 10.712, 10.31], [9.345, 10.471, 7.536], [1.24, 9.745, 7.302], [4.979, 3.968, 8.184], [6.602, 3.053, 10.489], [5.379, 6.042, 10.631], [1.436, 0.936, 1.405], [8.469, 6.736, 2.899], [5.951, 7.935, 5.106], [4.899, 6.472, 7.698], [7.498, 6.27, 7.039], [10.557, 4.594, 9.609], [0.629, 4.012, 1.643], [6.84, 8.846, 8.111], [0.024, 6.784, 3.76], [8.932, 2.054, 0.601], [2.897, 4.338, 10.027], [0.466, 1.467, 6.622], [8.414, 9.939, 2.004], [10.127, 10.31, 10.279], [10.113, 7.812, 9.118], [2.843, 8.546, 1.961], [3.505, 10.609, 3.821], [6.125, 10.546, 4.364], [9.173, 2.475, 8.676], [1.815, 4.95, 4.274], [9.653, 3.912, 3.916], [6.964, 1.9, 3.016], [8.802, 9.109, 4.716], [6.351, 0.468, 7.455], [3.25, 5.598, 1.66], [4.501, 8.577, 9.734], [6.731, 3.002, 6.363], [0.262, 6.627, 1.181], [3.942, 9.341, 6.735], [5.496, 0.074, 1.572], [5.961, 4.625, 1.954], [3.722, 1.549, 6.028], [6.792, 5.2, 4.673], [1.944, 4.092, 7.071], [0.993, 9.733, 4.642], [9.951, 7.196, 6.281], [10.179, 4.572, 6.778], [8.652, 1.585, 5.273], [1.051, 1.856, 9.459], [4.334, 4.975, 5.592], [4.041, 3.091, 3.531], [8.748, 4.849, 1.034], [4.17, 0.895, 9.153], [0.148, 9.365, 1.678], [2.111, 7.128, 10.057], [3.724, 2.358, 0.904], [2.2, 6.887, 7.096], [7.879, 5.315, 9.362], [5.647, 7.84, 1.864], [1.675, 1.97, 4.137], [3.7, 7.11, 3.981], [10.078, 0.71, 3.201]], "Sn": [[8.653, 3.671, 10.272], [10.101, 5.252, 2.461], [6.069, 4.884, 6.686]]}}, "structure_relaxed_by_dft": {"cubic_cell_side_angstrom": 10.906, "positions_angstrom": {"In": [[5.505, 10.263, 9.153], [2.829, 3.355, 5.342], [6.889, 1.471, 0.818], [4.7, 5.183, 3.449], [7.632, 3.338, 4.305], [4.953, 2.046, 7.604], [7.098, 6.171, 1.178], [3.202, 5.269, 8.262], [2.649, 1.048, 10.541], [8.598, 9.292, 9.237], [6.727, 9.328, 0.972], [1.726, 10.23, 2.724], [0.489, 8.421, 10.704], [6.066, 9.648, 6.249], [8.199, 1.443, 7.239], [10.197, 0.514, 1.12], [9.453, 6.019, 8.143], [4.718, 8.899, 3.384], [1.227, 5.159, 10.864], [4.781, 4.031, 0.163], [10.435, 9.197, 6.113], [3.972, 7.257, 5.978], [0.641, 5.786, 5.78], [2.202, 2.859, 2.31], [0.261, 0.188, 8.57], [7.938, 7.015, 5.067], [4.92, 1.196, 3.319], [2.324, 0.008, 5.795], [2.679, 8.624, 8.462], [6.422, 6.94, 9.042], [10.609, 2.082, 4.666], [3.873, 7.345, 0.467], [8.106, 0.116, 3.784], [1.92, 6.713, 2.853], [9.721, 8.441, 2.906], [0.285, 3.186, 8.014]], "O": [[7.582, 7.827, 10.681], [1.881, 9.964, 9.922], [7.181, 10.689, 10.295], [9.322, 10.45, 7.516], [1.244, 9.747, 7.287], [4.967, 3.984, 8.189], [6.585, 3.024, 10.441], [5.365, 6.021, 10.609], [1.438, 0.946, 1.407], [8.456, 6.733, 2.892], [5.941, 7.923, 5.084], [4.878, 6.49, 7.699], [7.48, 6.271, 7.02], [10.542, 4.59, 9.597], [0.618, 4.004, 1.651], [6.841, 8.831, 8.091], [0.021, 6.776, 3.762], [8.911, 2.048, 0.604], [2.891, 4.282, 10.026], [0.438, 1.48, 6.611], [8.388, 9.916, 1.998], [10.12, 10.3, 10.254], [10.105, 7.8, 9.105], [2.831, 8.534, 1.934], [3.49, 10.59, 3.828], [6.103, 10.55, 4.358], [9.178, 2.452, 8.67], [1.807, 4.926, 4.26], [9.62, 3.907, 3.899], [6.943, 1.884, 2.976], [8.769, 9.103, 4.721], [6.35, 0.47, 7.446], [3.232, 5.57, 1.659], [4.507, 8.571, 9.736], [6.71, 3.0, 6.353], [0.268, 6.627, 1.179], [3.952, 9.351, 6.731], [5.455, 0.026, 1.564], [5.961, 4.597, 1.955], [3.688, 1.553, 6.078], [6.771, 5.197, 4.653], [1.946, 4.113, 7.078], [0.976, 9.704, 4.627], [9.93, 7.185, 6.27], [10.165, 4.563, 6.765], [8.622, 1.592, 5.244], [1.081, 1.852, 9.442], [4.319, 4.986, 5.592], [4.049, 3.089, 3.559], [8.735, 4.845, 1.023], [4.195, 0.911, 9.178], [0.148, 9.351, 1.668], [2.131, 7.083, 10.013], [3.756, 2.331, 0.955], [2.185, 6.9, 7.073], [7.856, 5.278, 9.321], [5.638, 7.8, 1.87], [1.682, 1.946, 4.147], [3.687, 7.114, 3.969], [10.067, 0.7, 3.192]], "Sn": [[8.638, 3.656, 10.253], [10.078, 5.25, 2.456], [6.053, 4.882, 6.678]]}}, "run_times": ["melt and quench on the learned potential PET-MAD-S 1.6, 3 runs (102 atoms): 4,280 to 5,942 s each on 16 vCPUs (AMD EPYC, Intel Xeon).", "r²SCAN response to a field in our DFT code, 4 runs (99 to 102 atoms): 28 to 35 s each on one H100."]}